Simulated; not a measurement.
{"formula": "RbNaMgP2O7", "space_group": "Cmc2_1", "property": "Seebeck coefficient against doping and temperature", "of": {"carriers": "holes"}, "method": {"name": "Boltzmann equation at a constant relaxation time, on r²SCAN's bands with spin–orbit coupling", "program": "The DFT code and BoltzTraP2 26.3.1", "known_error": "In our only tests with gaps over 1 eV in r²SCAN, on three oxides and TiCoSb, whose gaps reach 2.2 eV, it fell short of all 14 measured coefficients, typically by a third. Our checks add no k-points between the lines that a note describes, so a value can occasionally be off by several times what they show, above all where many bands cross near an edge, as in a supercell."}, "notes": ["Each mass is that of one parabolic band with as many holes and the same conductivity or Seebeck coefficient.", "While one sign of carrier conducts, the coefficient depends on how the relaxation time changes with energy, and not on its length. The second set of values has scattering in proportion to the density of states, which in doped crystals missed measurements by more, nearly always falling short, and sometimes had the wrong sign.", "Doping only moves the Fermi level in the static crystal's bands, which is crude at 10²¹ per cm³. Phonon drag and polarons are left out, and whether the crystal can be so doped or so heated isn't calculated.", "The remaining notes are on the crystal's structure and ground state.", "A real form can lie above another if it is made at high pressure or temperature. DFT can also misrank two forms, as r²SCAN puts rutile above anatase, and hcp Co above bcc.", "The gap in r²SCAN is typically 20 to 30% too narrow, by our tests."], "caution": "Some of these results are doubtful; see the notes after them.", "values": {"net_doping_per_cm3": [1e+18, 1e+19, 1e+20, 1e+21], "seebeck_coefficient_microvolt_per_K": {"300 K": [747, 548, 349, 143], "600 K": [778, 580, 381, 177], "900 K": [798, 600, 401, 199]}, "seebeck_coefficient_with_scattering_by_density_of_states_microvolt_per_K": {"300 K": [776, 577, 378, 171], "600 K": [794, 595, 396, 188], "900 K": [805, 607, 408, 203]}, "seebeck_coefficient_by_axis_microvolt_per_K": {"a": {"300 K": [748, 549, 350, 144], "600 K": [777, 579, 380, 175], "900 K": [794, 596, 397, 194]}, "b": {"300 K": [671, 472, 273, 68], "600 K": [725, 527, 328, 132], "900 K": [766, 567, 369, 175]}, "c": {"300 K": [700, 502, 302, 98], "600 K": [893, 695, 500, 333], "900 K": [959, 760, 562, 363]}}, "conductivity_over_relaxation_time_1e18_per_ohm_m_s": {"300 K": [0.0071, 0.071, 0.71, 6.8], "600 K": [0.0063, 0.063, 0.63, 6.0], "900 K": [0.0055, 0.055, 0.55, 5.2]}, "conductivity_over_relaxation_time_by_axis_1e18_per_ohm_m_s": {"a": {"300 K": [0.021, 0.21, 2.1, 20], "600 K": [0.019, 0.19, 1.8, 18], "900 K": [0.016, 0.16, 1.6, 15]}, "b": {"300 K": [9.6e-05, 0.00095, 0.0091, 0.056], "600 K": [5e-05, 0.0005, 0.0048, 0.037], "900 K": [3.5e-05, 0.00035, 0.0035, 0.03]}, "c": {"300 K": [0.00023, 0.0023, 0.023, 0.17], "600 K": [0.00024, 0.0024, 0.024, 0.25], "900 K": [0.00041, 0.0041, 0.042, 0.47]}}, "fermi_level_below_the_valence_band_top_eV": {"300 K": [-0.18, -0.12, -0.06, 0.02], "600 K": [-0.39, -0.27, -0.15, -0.01], "900 K": [-0.61, -0.43, -0.25, -0.05]}, "conductivity_mass_in_electron_masses": {"300 K": [4.0, 4.0, 4.0, 4.1], "600 K": [4.5, 4.5, 4.5, 4.7], "900 K": [5.1, 5.1, 5.2, 5.4]}, "seebeck_mass_in_electron_masses": {"300 K": [7.1, 7.1, 7.0, 5.7], "600 K": [4.5, 4.5, 4.5, 3.9], "900 K": [3.5, 3.5, 3.5, 3.2]}, "highest_power_factor_over_relaxation_time_1e10_W_per_m_K2_s": {"300 K": 15, "600 K": 19, "900 K": 21}, "doping_at_that_power_factor_per_cm3": {"300 K": 6e+20, "600 K": 9e+20, "900 K": 1e+21}, "seebeck_coefficient_at_that_power_factor_microvolt_per_K": {"300 K": 186, "600 K": 191, "900 K": 199}, "gap_of_these_bands_eV": 4.87}, "structure": {"cell": {"a": 5.263, "b": 14.444, "c": 9.746}, "sites": [["Rb", "4a", 0, 0.1011, 0], ["Na", "4a", 0, 0.3611, 0.1942], ["Mg", "4a", 0, 0.1874, 0.4302], ["P", "4a", 0, 0.285, 0.7369], ["P", "4a", 0, 0.4445, 0.9092], ["O", "4a", 0, 0.2725, 0.5835], ["O", "4a", 0, 0.3963, 0.7566], ["O", "4a", 0, 0.4538, 0.38], ["O", "8b", 0.2369, 0.409, 0.9828], ["O", "8b", 0.2404, 0.2489, 0.8049]], "relaxed_in": "r²SCAN", "starting_structure": "a calculated one from the Materials Cloud three-dimensional crystals database, as copied in the data set Massive Atomic Diversity"}, "ground_state": {"method": "r²SCAN", "program": "dft", "energy_above_hull_meV_per_atom": 6, "magnetic_order": "none"}, "notes_on_the_results": {"notes": ["The bands have a gap of 4.87 eV, against a gap of 4.87 eV without spin–orbit coupling.", "Within 0.3 eV of their top, the valence bands have maxima at the zone-boundary point k = (0, 1, 0) (one valley), at the zone-boundary point k = (0, 1, 0.5) (one valley) and at Γ (one valley, 0.17 eV lower). Here k is in the reciprocal axes of the conventional cell. Valleys with a barrier of under 15 meV between them count as one. Where two bands cross, the interpolation can make the crossing look like a valley.", "The sums count the calculated bands' states within 1.2 eV of the band edges, with BoltzTraP2's limit on the Fermi function's argument (fd._FD_XMAX) set to 60. For the second set, our script finds the mean squared velocity at each energy in bins of 0.005 meV, on up to eight randomly shifted k-meshes.", "BoltzTraP2 interpolated the bands from 282 k-points that symmetry leaves distinct, and misses further points near the edges by about 1 meV. The crystal's lattice planes lie up to 9.7 Å apart, so each k-point near a band edge was put on a line of 12 across the zone, at right angles to those planes. As a check, the sums were repeated with lines of half as many, and with a Fourier series that is smoother from one line to the next, each time with other random shifts. That changes the given tables of Seebeck coefficients and conductivities by 3% or less, with a coefficient's size taken as at least 86 μV/K and at most 500.", "The values without an axis are for grains of all orientations side by side. It can conduct under 5% as well along b and along c as it does at best, so the coefficient there is of little use.", "The highest power factor is sought among the dopings of 10¹⁷ to 10²¹ per cm³ that give the coefficient the carriers' own sign, and leave the Fermi level within 0.5 eV of the gap. At 900 K it is still rising at one of those limits.", "The remaining notes are on the crystal's structure and ground state.", "The crystal lies 6 meV per atom above another structure of this formula, a measured one (COD 4127085) in space group Pna2_1."]}, "run_times": {"this_property": ["r²SCAN+SOC single point with band energies, 3 runs (24 atoms, 45 k-points): from 31 s (bands at 21 k-points) to 1.7 min (bands at 94 k-points) on 16 vCPUs, summing to 2.7 min.", "r²SCAN+SOC single point with band energies (24 atoms, 45 k-points, bands at 177 k-points): 19 min on 16 vCPUs (Intel Xeon).", "BoltzTraP2, band interpolation and Boltzmann transport, 3 runs (24 atoms, 24 bands): from 23 s (183 irreducible k-points) to 27 s (282 irreducible k-points) on 4 vCPUs (AMD EPYC), summing to 73 s.", "BoltzTraP2, band interpolation and search for valleys (24 atoms, 24 bands, 111 irreducible k-points): 2 s on 4 vCPUs (AMD EPYC).", "Together these used 6.0 vCPU-hours."]}}